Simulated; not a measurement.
{"material": "amorphous Ge₃₁Si₂₂Te₃₀Se₁₇", "family": "selector and phase-change alloys", "design": {"base": "Te", "second": "Ge", "second_percent": 31, "third": "Se", "third_percent": 17, "fourth": "Si", "fourth_percent": 22}, "nominal_atomic_percent": {"Ge": 31.0, "Se": 17.0, "Si": 22.0, "Te": 30.0}, "method": "One cell of this glass, which learned potentials quenched from the melt and DFT then relaxed. One cell's values scatter about the glass's. The melts were cooled under a load, which was chosen to bring six trial glasses near their measured densities. So fast a quench leaves more disorder than a real glass has, and the composition may really crystallise or unmix. VASP then calculated the cells in r²SCAN+rVV10 at one k-point, without spin. A cell counts as relaxed if no force is over 0.15 eV/Å. A learned potential proposes how the ions follow a strain or a field, and directions in which it slides are pinned. That can leave one cell's modulus a fifth too high. The moduli are Voigt's averages, an upper bound. Neighbours are counted within 0.4 Å of the sum of their covalent radii but not across four-membered rings, and their means are over the atoms. The mean bond length averages each kind of bond's median. The formation energy is from the elements' crystals and molecules, whose runs had their own cutoff and k-meshes, with no correction. The electrons' responses are plain r²SCAN's. The spectrum is of independent electrons on a finer mesh, with the empty bands raised by HSE06's shift. Tauc's line is fitted where α is 100,000 to 400,000 per cm. The index is at 1550 nm, from that spectrum alone. The index leaves out the defects' absorption, below the Tauc gap or under 0.25 eV in r²SCAN. A nearly gapless cell's index can be a fifth from the others'.", "check_against_measurements": {"summary": "Against measurements on chalcogenide films and glasses, this method's mean error, and its root-mean-square error in a change, were: density 3% low and 4% (32 cases, and 1 with no value); Young's modulus 14% low and 20% (32 cases); index 7% high and 11% (18 cases); dielectric constant κ 4% high and 24% (8 cases, and 2 with no value); Tauc gap 22% low and 29% (27 cases). Over amorphous materials of all sorts, they were 1% high and 2% for 50 bond lengths, and 1% high and 13% for 53 coordination numbers. Between like materials the Tauc gap did no better than predicting no change. There were too few cases to judge dielectric constant κ. No formation energy or thermal conductivity was compared.", "properties": {"density": {"bar": "met", "least_change_taken_as_resolved": "10%"}, "Young's modulus": {"bar": "missed, with an error in a change of 20%, against a bar of 13% and 44% for predicting no change", "least_change_taken_as_resolved": "22%"}, "refractive index": {"bar": "missed, with an error in a change of 11%, against a bar of 3.5% and 22% for predicting no change", "least_change_taken_as_resolved": "13%"}, "mean bond length": {"bar": "missed, with an error in a change of 2.7% among films, against a bar of 2% and 22% for predicting no change", "least_change_taken_as_resolved": "4%"}, "mean coordination number": {"bar": "missed, with an error in a change of 13% (15% among films), against a bar of 10% and 69% for predicting no change", "least_change_taken_as_resolved": "17%"}}, "failed": {"Tauc gap, between like materials": "an error in a change of 29%, against a bar of 9% and 24% for predicting no change"}}, "atoms_in_the_cell": {"Ge": 31, "Se": 17, "Si": 22, "Te": 30}, "density_g_per_cm3": 4.46, "youngs_modulus_gpa": 30.713, "mean_coordination": 3.06, "mean_bond_length_angstrom": 2.505, "formation_energy_ev_per_atom": -0.026, "bulk_modulus_gpa": 22.809, "shear_modulus_gpa": 12.039, "failures": [], "structure_from_the_learned_potential": {"cubic_cell_side_angstrom": 14.414, "positions_angstrom": {"Ge": [[3.228, 9.293, 11.602], [12.136, 2.55, 3.228], [13.143, 0.6, 6.352], [12.7, 11.216, 7.207], [2.541, 11.465, 8.769], [13.767, 7.217, 6.009], [1.387, 5.958, 9.665], [4.036, 3.461, 4.474], [1.544, 1.961, 1.846], [5.533, 2.327, 0.926], [2.131, 9.314, 7.658], [6.537, 4.84, 1.865], [10.76, 1.48, 7.028], [7.268, 5.954, 6.39], [10.704, 5.824, 1.234], [11.614, 3.952, 12.429], [3.423, 6.115, 5.732], [11.857, 5.075, 3.29], [10.212, 12.882, 5.224], [0.732, 0.403, 7.845], [11.351, 6.938, 6.581], [7.1, 0.98, 5.797], [12.448, 1.349, 1.061], [0.058, 9.546, 6.411], [0.421, 2.03, 9.746], [10.402, 6.133, 8.86], [9.349, 7.905, 1.518], [10.42, 9.588, 2.989], [12.084, 4.972, 10.24], [4.106, 1.005, 3.518], [6.772, 9.702, 13.633]], "Se": [[8.341, 11.194, 9.737], [3.007, 7.442, 2.698], [10.863, 0.696, 10.772], [9.558, 3.716, 1.023], [8.662, 0.387, 0.33], [6.608, 7.765, 10.451], [7.431, 0.443, 9.376], [3.555, 11.506, 10.899], [10.014, 8.034, 10.3], [4.131, 13.036, 8.059], [3.667, 0.649, 1.122], [13.002, 12.814, 5.255], [13.359, 8.466, 9.12], [6.515, 12.0, 13.055], [8.133, 5.373, 12.324], [10.553, 13.442, 7.77], [10.384, 5.241, 5.174]], "Si": [[8.073, 1.651, 12.872], [3.183, 9.423, 3.905], [3.768, 8.163, 0.677], [5.679, 9.333, 1.32], [8.683, 0.108, 11.252], [9.705, 7.075, 12.353], [2.921, 0.043, 6.792], [5.343, 8.363, 12.233], [10.899, 14.205, 0.149], [8.438, 12.205, 11.83], [11.601, 6.123, 13.414], [13.268, 2.633, 13.594], [9.354, 3.623, 13.143], [4.978, 7.674, 8.868], [13.674, 6.761, 10.489], [11.919, 13.883, 12.386], [9.074, 8.929, 13.691], [10.618, 11.955, 0.79], [8.337, 13.022, 8.371], [10.066, 11.036, 13.117], [3.722, 8.605, 6.042], [2.728, 7.989, 9.585]], "Te": [[7.275, 12.625, 6.178], [13.959, 6.557, 3.472], [8.486, 4.501, 8.352], [12.969, 3.328, 8.501], [1.105, 5.461, 7.034], [8.788, 11.625, 2.521], [4.64, 1.855, 6.952], [0.036, 14.164, 1.266], [2.462, 13.643, 4.474], [13.706, 7.418, 12.968], [10.062, 1.222, 4.318], [14.225, 2.324, 4.715], [6.538, 0.159, 3.322], [0.897, 10.397, 4.035], [12.278, 11.421, 11.898], [4.58, 6.342, 13.552], [14.257, 0.686, 12.178], [0.792, 3.883, 0.02], [5.66, 2.217, 12.654], [7.013, 7.651, 2.732], [3.841, 4.365, 1.794], [2.389, 3.653, 10.412], [5.9, 9.238, 7.107], [10.531, 9.389, 5.659], [4.798, 11.103, 2.887], [2.124, 9.674, 13.939], [0.149, 12.584, 9.053], [4.956, 5.357, 7.821], [6.731, 3.915, 4.491], [12.491, 10.508, 1.687]]}}, "structure_relaxed_by_dft": {"cubic_cell_side_angstrom": 14.412, "positions_angstrom": {"Ge": [[3.25, 9.287, 11.637], [12.209, 2.578, 3.177], [13.133, 0.668, 6.386], [12.702, 11.236, 7.342], [2.554, 11.498, 8.824], [13.726, 7.289, 6.084], [1.342, 6.011, 9.655], [3.968, 3.406, 4.485], [1.629, 1.966, 1.81], [5.505, 2.321, 0.892], [2.156, 9.347, 7.682], [6.485, 4.774, 1.827], [10.713, 1.557, 6.941], [7.216, 5.921, 6.361], [10.742, 5.841, 1.229], [11.61, 3.959, 12.391], [3.406, 6.128, 5.712], [11.918, 5.092, 3.271], [10.366, 12.921, 5.16], [0.739, 0.463, 7.875], [11.313, 6.904, 6.571], [7.164, 0.841, 5.778], [12.424, 1.382, 1.016], [0.065, 9.608, 6.443], [0.386, 2.065, 9.79], [10.343, 6.142, 8.826], [9.41, 7.914, 1.496], [10.449, 9.553, 3.021], [12.051, 5.021, 10.215], [4.128, 0.952, 3.478], [6.786, 9.693, 13.659]], "Se": [[8.361, 11.22, 9.736], [3.089, 7.373, 2.728], [10.914, 0.617, 10.713], [9.504, 3.772, 1.033], [8.643, 0.419, 0.341], [6.577, 7.747, 10.45], [7.43, 0.451, 9.402], [3.509, 11.526, 10.984], [9.98, 8.056, 10.277], [4.077, 13.182, 8.239], [3.69, 0.58, 1.043], [12.988, 12.843, 5.344], [13.328, 8.528, 9.121], [6.557, 12.018, 13.107], [8.118, 5.371, 12.302], [10.489, 13.475, 7.67], [10.451, 5.122, 5.18]], "Si": [[8.104, 1.659, 12.857], [3.202, 9.389, 3.906], [3.809, 8.143, 0.71], [5.719, 9.295, 1.364], [8.723, 0.101, 11.245], [9.701, 7.079, 12.323], [2.938, 0.079, 6.806], [5.354, 8.362, 12.251], [10.866, 14.221, 0.128], [8.452, 12.21, 11.834], [11.599, 6.13, 13.394], [13.27, 2.671, 13.572], [9.36, 3.636, 13.135], [4.952, 7.633, 8.861], [13.639, 6.811, 10.481], [11.923, 13.848, 12.397], [9.091, 8.933, 13.672], [10.562, 11.99, 0.806], [8.289, 13.026, 8.334], [10.066, 11.044, 13.131], [3.715, 8.603, 6.052], [2.732, 7.999, 9.602]], "Te": [[7.142, 12.554, 6.186], [13.885, 6.748, 3.487], [8.453, 4.478, 8.35], [12.915, 3.316, 8.518], [1.064, 5.493, 7.02], [8.735, 11.515, 2.505], [4.722, 1.844, 6.888], [0.013, 14.172, 1.206], [2.58, 13.485, 4.549], [13.699, 7.441, 12.973], [10.12, 1.268, 4.197], [14.295, 2.269, 4.673], [6.568, 0.086, 3.26], [0.871, 10.313, 4.003], [12.293, 11.37, 11.944], [4.619, 6.324, 13.575], [14.269, 0.637, 12.242], [0.776, 3.933, 0.034], [5.687, 2.213, 12.595], [7.103, 7.588, 2.705], [3.792, 4.306, 1.736], [2.372, 3.687, 10.383], [5.896, 9.225, 7.126], [10.377, 9.324, 5.689], [4.86, 11.069, 2.931], [2.117, 9.622, 13.973], [0.126, 12.612, 9.056], [4.929, 5.32, 7.793], [6.69, 3.874, 4.464], [12.479, 10.622, 1.725]]}}, "run_times": ["melt and quench on a learned NEP in LAMMPS, and an anneal on PET-MAD-S 1.6, 6 runs (100 atoms): 774 to 1,319 s each on 4 vCPUs (AMD EPYC, Intel Xeon).", "r²SCAN+rVV10 relaxation in VASP, 6 runs (100 atoms): 383 to 1,092 s each on 16 vCPUs (AMD EPYC, Intel Xeon).", "r²SCAN response to a field in VASP, 4 runs (100 atoms): 1,848 to 2,150 s each on 16 vCPUs (AMD EPYC).", "r²SCAN+rVV10 force constants in VASP, 4 runs (100 atoms): 426 to 737 s each on 16 vCPUs (AMD EPYC, Intel Xeon).", "r²SCAN+rVV10 elastic constants in VASP, 6 runs (100 atoms): 561 to 912 s each on 16 vCPUs (AMD EPYC, Intel Xeon).", "HSE06 levels in VASP, 4 runs (100 atoms): 128 to 230 s each on 16 vCPUs (AMD EPYC, Intel Xeon).", "r²SCAN optical spectrum in VASP, 4 runs (100 atoms): 400 to 689 s each on 16 vCPUs (AMD EPYC, Intel Xeon)."]}